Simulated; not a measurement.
{"formula": "C28H28CuN2O8", "space_group": "P-1", "property": "relaxed structure and formation energy", "method": {"name": "r²SCAN+rVV10", "program": "dft", "known_error": "On molecular and organic crystals with hydrogen in our tests, none with a Hubbard U, it put 14 formation energies 0.1 eV per atom below their measured enthalpies, and made volumes 5% too small, on average. Its competing phases and elements may have used one too. Put on one zero, their energies agreed within 0.13 meV per atom in nine of ten, but about one magnetic run in fifty ended in another state."}, "notes": ["The hull is built from a list of measured and predicted phases of these elements, in the same method. Most of those were relaxed by a learned potential and then loosely by DFT, which in a few left the potential's cell as it was.", "In our tests the cohesive energies of 22 transition metals missed by 0.4 eV per atom on average, and a compound carries its elements' errors in proportion.", "The formation energy leaves out zero-point energy, which matters with so much hydrogen.", "An organic compound can lie far above the hull and still keep, since its bonds change only over high barriers.", "The groups are judged by their atoms' distances, and leave out bonds to metals.", "A label such as H1 counts that element's sites, in the structure's order.", "The formation energy is relative to N₂ molecules, H₂ molecules, fcc Cu, graphite and O₂ molecules.", "Our list of phases has no other structure of this formula, so none was compared.", "r²SCAN binds monovalent Cu in oxides too weakly against divalent Cu and the metal, by about 0.1 eV for each Cu atom in our test against measurement. So it makes Cu₂O unstable against CuO and Cu, though the real one is stable.", "Without a U, the gap in r²SCAN+rVV10 of a compound with moments on an open d shell can be several times too narrow.", "r²SCAN+rVV10 can choose the wrong magnetic order, or give one to a crystal that really has none."], "caution": "Some of these results are doubtful; see the notes after them.", "structure": {"cell": {"a": 7.532, "b": 7.584, "c": 11.101, "alpha": 83.39, "beta": 77.68, "gamma": 88.39}, "sites": [["N", "2i", 0.1464, 0.7794, 0.9754], ["H", "2i", 0.0366, 0.6533, 0.1486], ["H", "2i", 0.0983, 0.6446, 0.6828], ["H", "2i", 0.141, 0.1895, 0.6285], ["H", "2i", 0.2014, 0.5021, 0.356], ["H", "2i", 0.1897, 0.3632, 0.1073], ["H", "2i", 0.2769, 0.2896, 0.3155], ["H", "2i", 0.2696, 0.8871, 0.7997], ["H", "2i", 0.3185, 0.3633, 0.4524], ["H", "2i", 0.3177, 0.1035, 1.0215], ["H", "2i", 0.388, 0.7902, 0.571], ["H", "2i", 0.4351, 0.6088, 0.7443], ["H", "2i", 0.444, 0.2937, 0.7848], ["H", "2i", 0.4303, 0.9979, 0.2663], ["H", "2i", 0.4561, 0.7231, 0.0848], ["Cu", "1a", 0, 0, 0], ["C", "2i", 0.0258, 0.1989, 0.5837], ["C", "2i", 0.0432, 0.2843, 0.4647], ["C", "2i", 0.1091, 0.7107, 0.5894], ["C", "2i", 0.1271, 0.6367, 0.0606], ["C", "2i", 0.1378, 0.8802, 0.3508], ["C", "2i", 0.1519, 0.9686, 0.2235], ["C", "2i", 0.2196, 0.3645, 0.3934], ["C", "2i", 0.2134, 0.4769, 0.0372], ["C", "2i", 0.2587, 0.7687, 0.8652], ["C", "2i", 0.2718, 0.7891, 0.528], ["C", "2i", 0.2885, 0.8748, 0.4078], ["C", "2i", 0.3247, 0.4622, 0.9211], ["C", "2i", 0.3494, 0.6133, 0.8356], ["C", "2i", 0.4134, 0.2899, 0.8859], ["O", "2i", 0.0126, 0.9687, 0.1761], ["O", "2i", 0.3039, 0.1404, 0.9353], ["O", "2i", 0.3028, 0.0385, 0.1674], ["O", "2i", 0.4489, 0.9491, 0.3503]], "relaxed_in": "r²SCAN+rVV10", "before_relaxation": {"source": "a measured one from the Crystallography Open Database", "space_group": "P-1", "cell": {"a": 7.609, "b": 7.625, "c": 11.573, "alpha": 80.6, "beta": 77.65, "gamma": 89.33}, "sites": [["N", "2i", 0.1447, 0.7829, 0.9697], ["H", "2i", 0.0687, 0.6378, 0.1313], ["H", "2i", 0.0962, 0.6778, 0.6608], ["H", "2i", 0.1209, 0.1987, 0.6294], ["H", "2i", 0.2052, 0.4835, 0.3746], ["H", "2i", 0.2097, 0.3787, 0.088], ["H", "2i", 0.2584, 0.2979, 0.3306], ["H", "2i", 0.2589, 0.8849, 0.8016], ["H", "2i", 0.3093, 0.34, 0.4506], ["H", "2i", 0.328, 0.12, 0.995], ["H", "2i", 0.3681, 0.8068, 0.5539], ["H", "2i", 0.4049, 0.6322, 0.7505], ["H", "2i", 0.4199, 0.3144, 0.7876], ["H", "2i", 0.439, 0.994, 0.269], ["H", "2i", 0.4777, 0.7056, 0.104], ["Cu", "1a", 0, 0, 0], ["C", "2i", 0.0211, 0.1987, 0.5922], ["C", "2i", 0.0412, 0.275, 0.473], ["C", "2i", 0.1073, 0.7292, 0.579], ["C", "2i", 0.1356, 0.6352, 0.0524], ["C", "2i", 0.1429, 0.8786, 0.3401], ["C", "2i", 0.1593, 0.961, 0.2125], ["C", "2i", 0.2193, 0.3564, 0.4009], ["C", "2i", 0.2194, 0.4805, 0.0272], ["C", "2i", 0.2468, 0.78, 0.86], ["C", "2i", 0.27, 0.8053, 0.5155], ["C", "2i", 0.2902, 0.8804, 0.3954], ["C", "2i", 0.3187, 0.4749, 0.9119], ["C", "2i", 0.3341, 0.6295, 0.8289], ["C", "2i", 0.4024, 0.3056, 0.8755], ["O", "2i", 0.0216, 0.9537, 0.1682], ["O", "2i", 0.2989, 0.1523, 0.9309], ["O", "2i", 0.3082, 0.0317, 0.1554], ["O", "2i", 0.4527, 0.9539, 0.3361]]}}, "values": {"formation_energy_eV_per_atom": -0.274, "energy_above_hull_meV_per_atom": 183, "cohesive_energy_eV_per_atom": 5.02, "band_gap_eV": 1.37, "gap_is_direct": false, "least_direct_gap_eV": 1.39, "density_g_per_cm3": 1.58, "volume_Å3_per_atom": 9.19, "magnetic_order": "ferromagnetic", "kind_of_order_is_decided_in_this_method": false, "net_moment_μB_per_formula_unit": 1.0, "covalent_groups_of_non_metals_per_formula_unit": {"C6H7NO": 2, "C8H7O3": 2}, "dimensions_of_bonding": 1, "is_polar": false, "nearest_neighbours_Å": {"H–O": 0.99, "H–C": 1.08, "C–O": 1.27, "N–C": 1.34, "C–C": 1.38, "Cu–O": 1.96}, "neighbours": {"N": "2 C at 1.34 Å (119° apart) and 1 Cu at 1.99 Å", "H1, H2, H3, H4, H5, H6, H7, H8, H10, H11, H12 and H14": "1 C at 1.08 to 1.10 Å", "H9 and H13": "1 O at 0.99 to 1.00 Å, facing 1 O at 1.61 to 1.62 Å (O–H···O 151 to 170°)", "Cu": "4 O (2 at 1.96 and 2 at 2.48 Å) and 2 N at 1.99 Å [CuO₄N₂ octahedron, uneven bonds, angles 82 to 98°]", "C1, C3, C8, C10 and C13": "1 H at 1.08 to 1.09 Å and 2 C at 1.38 to 1.40 Å (C–C–C 119 to 122°)", "C2, C5 and C12": "3 C at 1.38 to 1.50 Å", "C4 and C9": "1 H at 1.08 Å, 1 N at 1.34 Å and 1 C at 1.38 Å (N–C–C 122°)", "C6": "2 O at 1.27 Å (124° apart) and 1 C at 1.48 Å", "C7": "3 H at 1.09 Å and 1 C at 1.50 Å", "C11": "1 O at 1.35 Å and 2 C at 1.40 and 1.41 Å", "C14": "2 H at 1.09 and 1.10 Å (107° apart), 1 O at 1.41 Å and 1 C at 1.50 Å (O–C–C 113°)", "O1": "1 C at 1.27 Å and 1 Cu at 1.96 Å (C–O–Cu 129°)", "O2": "1 H at 0.99 Å, 1 C at 1.41 Å and 1 Cu at 2.48 Å (C–O–Cu 150°)", "O3": "1 C at 1.27 Å", "O4": "1 H at 1.00 Å and 1 C at 1.35 Å"}, "lowest_mixture_of_other_formulas": [{"formula": "C", "share_of_atoms": 0.396}, {"formula": "H2O", "space_group": "R-3", "share_of_atoms": 0.269, "formation_energy_eV_per_atom": -1.067, "structure_is_from": "the Materials Project"}, {"formula": "NH3·H2O", "space_group": "Pbca", "share_of_atoms": 0.209, "formation_energy_eV_per_atom": -0.675}, {"formula": "CH4", "space_group": "I-43m", "share_of_atoms": 0.112, "formation_energy_eV_per_atom": -0.258, "structure_is_from": "the Materials Project"}, {"formula": "Cu", "share_of_atoms": 0.015}], "energy_above_that_mixture_meV_per_atom": 183}, "measured": ["Measured at 150 K: a = 7.609 Å, b = 7.625 Å, c = 11.573 Å, α = 80.60°, β = 77.65° and γ = 89.33° (Inorganica Chimica Acta, 2020; COD 1564415). The relaxed volume is 4.9% smaller. In the measured cell, the relaxed fractional coordinates put every atom but H within 0.19 Å of its measured place, and every H within 0.34 Å. A measured place of H is often rough, above all where it was found with X-rays, which hardly see H and put it too near the atom that it is bonded to."], "notes_on_the_results": {"notes": ["DFT reaches this structure both by itself and after a learned potential has taken the relaxation's first steps. No distortion of lower symmetry was looked for, except any that an order of spins or orbitals brings, so the crystal may be unstable against one.", "The strongest bonds, judged by their lengths, form chains, and the shortest contact between those is H–H at 2.26 Å. Between atoms other than H it is O–O at 3.26 Å.", "The magnetic order is undecided, since the lowest states are too close to rank with confidence. The spins lie 7.5 Å or more apart and hardly couple, so they would be paramagnetic at all but the lowest temperatures.", "The band gap runs from the top of the valence bands at the zone-boundary point k = (0, 0.5, 0) in the majority spin to the bottom of the conduction bands at Γ in the other. The least direct gap within one spin lies at the zone-boundary point k = (0, 0.5, 0). Here k is in the reciprocal axes of the conventional cell."]}, "run_times": {"relaxation_and_ground_state": ["The learned potential PET-MAD, first guess at the structure, which DFT may not use (67 atoms): 32 s on 4 vCPUs (Intel Xeon).", "r²SCAN+rVV10 single point, 17 runs: from 7 s (67 atoms, 12 k-points, light settings) to 32 s (134 atoms, 9 k-points, spin-polarised, light settings) on 16 vCPUs (AMD EPYC), summing to 5.5 min.", "r²SCAN+rVV10 relaxation, 6 runs (spin-polarised): from 20 s (67 atoms, 18 k-points, 2 steps) to 2.1 min (67 atoms, 12 k-points, 14 steps) on 16 vCPUs (AMD EPYC), summing to 7.4 min.", "r²SCAN+rVV10 single point with band energies, 2 runs (67 atoms, 90 k-points, spin-polarised): 67 s (bands at 14 k-points) and 78 s (bands at 82 k-points) on 16 vCPUs (AMD EPYC).", "Together these used 4.1 vCPU-hours."]}}